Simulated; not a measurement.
{"fragment": "CO", "formula": "CO", "covered_by": "O*, 16 in the cell, or 12.9 a nm²", "face": "tetragonal WSi₂(112)", "about": "Part of a network of reactions for the thermal atomic layer deposition of WSi2 on itself. The slab was cut from the crystal at rev-vdW-DF2's lattice (a = 3.226, c = 7.858 Å), and is 8.4 Å thick, with its lowest 57% of atoms held and Si outermost. In rev-vdW-DF2 it had the lowest surface energy of 19 endings of 9 low-index faces that aren't polar, each in its smallest cell, at chemical potentials midway between those of the film's equilibria with its two neighbouring solids. In rev-vdW-DF2's tests of this slab with Cl, CO and an adatom, a finer k-mesh than the energies' moved an energy of adsorption by up to 0.005 eV (0.3%), a wider cell (where the site was the same) by 0.04 eV (2.4%), and more held layers by 0.09 eV (5.5%), where the percentages are of those energies' mean size. Its outer atoms shift off their symmetric places, in patterns that lie within 0.02 eV a cell of one another. The film is taken to be this form of the crystal, though it may grow in another, or be amorphous.", "method": "Plane-wave PAW DFT in our DFT code. rev-vdW-DF2 made the structures and vibrations, from starts that learned potentials proposed, and r²SCAN+rVV10, optB88-vdW and RPBE are single points on those structures. optB88-vdW is close kin to rev-vdW-DF2, so their agreement shows little. RPBE has no dispersion, so it binds large fragments too weakly, to the slab and to each other. A star marks what is adsorbed. Energies are electronic, with no zero-point energy unless they say so. PET-MAD ran with D3 dispersion. The slab is W24Si60, with its lowest 48 atoms held, in a cell of 1.24 nm² by 22.5 Å, with a dipole correction. Its k-mesh is 2×2 shifted for structures and 3×3 for energies, which are extrapolated from a Gaussian smearing of 0.2 eV. Each energy had a search for lower electronic states. rev-vdW-DF2's also tested for a magnet, and the other methods have spin only where it found one. In a bond or a structure the slab's atoms are marked (s) and the layer's (l), and z is from the slab's highest atom under the layer alone. Atoms count as bonded within 1.22 times the sum of their covalent radii plus 0.1 Å, and hollows of different stacking aren't told apart. Wavenumbers are with the slab held still, so by the reduced mass the stretch of a bond to one of its atoms is too low, by up to about half where that atom is much the lighter. The layer is held still too, so the stretch of a heavy atom's bond to one of its light atoms can be several times too low. The layer's copies are spectators, and whatever the equation names is added to them. Every structure has that same count, which stay whole on the slab but are arranged anew, and its energy is taken against the layer alone, as its own search arranged it, which needn't be the lowest way. What is added can squeeze the spectators into the rest of a small cell, which can cost more than on a wide face at this coverage. Only a metal atom that is added, bare or in a complex, may bond to spectators, and not if one of its ligands is their like. Any other bond to one counts as another species, and so as another step. Whether such a layer would form, or last at a process's temperature, isn't tested here.", "the_layer_alone_in_rev-vdW-DF2": {"copies_by_their_bonds": {"O to 2 Si": 12, "O to 2 Si and 1 W": 3, "O to 1 Si and 1 W": 1}, "copies_under_a_slab_atom": 3, "it_rebuilds_the_face": "It moves atoms of the slab by up to about 1.7 Å."}, "known_errors": ["Against 9 binding energies of H, O and small molecules on Ru, Rh and Ir, derived from measurements, the mean absolute error was 0.33 eV (29% of the mean size) in rev-vdW-DF2, 0.49 (43%) in r²SCAN+rVV10, 0.33 (29%) in optB88-vdW and 0.29 (25%) in RPBE. In rev-vdW-DF2, all of them were too strong. RPBE's error is mostly that of NH₃ and two alkanes, which it binds too weakly or not at all. In rev-vdW-DF2, 7 differences between them of over 0.2 eV (0.61 on average) were 25% off, and 100% had the right sign. So rev-vdW-DF2 missed our pass mark (0.2 eV and 25%, with differences under 50% off and 85% right in sign). Trends between faces are barely tested. No measured case had a halogen, a precursor or a large ligand, or was on Mo or a compound.", "That check is of clean faces. Among spectators only two values were checked, water's binding among O on Ru and CO's barrier to burning among O on Rh (with 0.44 of a layer, against the measured 0.5), and the mean absolute error was 0.18 eV (20% of the mean size) in rev-vdW-DF2, 0.33 (37%) in r²SCAN+rVV10, 0.18 (21%) in optB88-vdW and 0.27 (30%) in RPBE. These are too few for a pass.", "A lower arrangement may exist. A fragment that is no step's reactant has seldom had such a start.", "Of 161 random states and tops on covered faces, a search twice as long from another seed found one lower by over 0.1 eV for 29 (18%), by 1.12 eV at most, and only a higher one for 25. It found one for 1 of the 2 that had none.", "In 14 random cases with no spin in the narrower cells, VASP's r²SCAN+rVV10 gave the saddles' heights over their two ends within 0.008 eV of this program's on average (1.0% of their mean size), and 0.04 eV at worst."], "search": "The learned potential PET-MAD relaxed 124 starts, and then 64 changes to the lowest. Some were set aside, as one of the slab's atoms left its site (13 starts); it bonded to a spectator (7 starts); two spectators came within bonding distance (1 start). Another learned potential relaxed the lowest again. DFT relaxed 1 of the proposed structures.", "reaction": "CO(g) → CO*", "its_energy_eV": {"covered": {"rev-vdW-DF2": -1.09, "r²SCAN+rVV10": -1.34, "optB88-vdW": -1.06, "RPBE": -0.49, "range": "0.85 eV, 85% of their mean size (0.28 eV without RPBE)", "signs": "agree"}, "clean": {"rev-vdW-DF2": -0.85, "r²SCAN+rVV10": -0.83, "optB88-vdW": -0.82, "RPBE": -0.4}}, "rise_from_the_clean_face_eV": {"rev-vdW-DF2": -0.24, "r²SCAN+rVV10": -0.51, "optB88-vdW": -0.23, "RPBE": -0.09, "range": "0.42 eV, 157% of their mean size (0.28 eV without RPBE)", "signs": "agree"}, "in_rev-vdW-DF2": {"bonded": "C to 1 Si and 1 W", "bonded_on_the_clean_face": "C to 1 W", "bonds_to_the_slab_Å": {"C1–W(s)": [1.99], "C1–Si(s)": [2.28]}, "own_bonds_Å": {"C1–O2": 1.18}, "bader_charge_e": -0.6, "bader_charges_e": {"C1": 0.5, "O2": -1.09}, "work_function_eV": {"the_layer_alone": 5.9, "with_it": 6.12}, "wavenumbers_cm-1": "103 194 443 481 509 1819", "to_the_nearest_spectators_Å": ["C1–O(l) 2.68", "C1–O(l) 2.81", "C1–O(l) 2.96"], "structure_Å": "C1 0.00 0.00 -0.05; O2 0.31 -0.44 1.00; W(s) -0.52 0.76 -1.81; Si(s) -2.02 -0.94 -0.54; O(l) 2.43 1.11 0.13; O(l) 0.28 2.71 0.67; O(l) -1.55 -2.52 -0.17"}, "notes_on_the_results": {"doubts": ["CO*, with the layer, moves an atom of the slab by about 1.75 Å, so it doesn't simply lie on the face as that was cut."]}, "run_times": ["a search for a fragment's layers with the learned potential PET-MAD (113 atoms): 4,256 s on 16 vCPUs (AMD EPYC).", "anneals by molecular dynamics, and relaxations with a learned potential, and not DFT (100 atoms): 118 s on one shared H100.", "relaxations with a learned potential, and not DFT, 2 runs (100 to 102 atoms): 1 to 2 s each on one shared H100.", "rev-vdW-DF2 relaxation of a slab in our DFT code, 4 runs (100 to 102 atoms): 112 to 283 s each on 16 vCPUs (AMD EPYC, Intel Xeon).", "rev-vdW-DF2 single point on a slab in our DFT code, with a search for lower electronic states, 4 runs (100 to 102 atoms): 41 to 469 s each on 16 vCPUs (AMD EPYC, Intel Xeon).", "a search for a fragment's poses with the learned potential PET-MAD (86 atoms): 270 s on 16 vCPUs (AMD EPYC).", "a search for a fragment's poses among spectators with the learned potential PET-MAD (102 atoms): 919 s on 16 vCPUs (AMD EPYC).", "r²SCAN+rVV10 single point on a slab in our DFT code, with a search for lower electronic states, 2 runs (100 to 102 atoms): 175 to 231 s each on 16 vCPUs (Intel Xeon).", "optB88-vdW single point on a slab in our DFT code, with a search for lower electronic states, 2 runs (100 to 102 atoms): 49 to 82 s each on 16 vCPUs (AMD EPYC, Intel Xeon).", "RPBE single point on a slab in our DFT code, with a search for lower electronic states, 2 runs (100 to 102 atoms): 38 to 40 s each on 16 vCPUs (AMD EPYC, Intel Xeon).", "rev-vdW-DF2 force constants of an adsorbate by finite differences in our DFT code (102 atoms): 283 s on 16 vCPUs (Intel Xeon)."]}